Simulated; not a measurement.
{"film": "Mo3Si", "face": "Mo₃Si(110)", "precursor": "Mo((CH3)3CN)2(N(CH3)2)2", "co_reactants": ["SiCl4", "H2"], "about": "A calculated cycle of thermal atomic layer deposition (ALD), in growth on one face of the film itself, so it says nothing of nucleation on another material. Its values are calculated, and use a measurement only where they say so. The precursor and the process may never have been tried, and volatility wasn't calculated. * marks an adsorbed species, (g) a gas and (s) a solid. Formulas show which atoms are joined, and no multiple bonds.", "caveat": "In rev-vdW-DF2's tests of this slab with Cl, CO and an adatom, a finer k-mesh than the energies' moved an energy of adsorption by up to 0.008 eV (0.5%), a wider cell (where the site was the same) by 0.005 eV (0.3%), and more held layers by 0.05 eV (3.1%), where the percentages are of those energies' mean size.", "series": ["Thermal ALD on Mo₃Si(110) with SiCl4 and then H2, in which the metal's precursor changes", "Thermal ALD on Mo₃Si(110) from Mo((CH3)3CN)2(N(CH3)2)2, in which the co-reactant changes", "Thermal ALD from Mo((CH3)3CN)2(N(CH3)2)2 and SiCl4 and then H2, in which the film or its face changes"], "conditions": "Mo((CH3)3CN)2(N(CH3)2)2 at 10 Pa for 2 s, then SiCl4 at 100 Pa for 10 s, then H2 at 100 Pa for 10 s, each followed by 5 s in vacuum.", "method": {"slab": "The slab was cut from the crystal at rev-vdW-DF2's lattice (a = 4.891 Å), and is 6.7 Å thick, with its lowest 44% of atoms held and Si outermost. In rev-vdW-DF2 it had the lowest surface energy of 15 endings of 5 low-index faces that aren't polar, each in its smallest cell, at chemical potentials midway between those of the film's equilibria with its two neighbouring solids.", "dft": "Plane-wave PAW DFT in our DFT code. Each adsorbed fragment and each step was calculated alone on a slab about 11 to 14 Å wide. Learned potentials proposed poses and paths, and rev-vdW-DF2 gave the structures and the adsorbates' harmonic vibrations. r²SCAN+rVV10, optB88-vdW and RPBE are single points on those. optB88-vdW is close kin to rev-vdW-DF2, so their agreement shows little. RPBE has no dispersion, and can leave a molecule unbound on those structures, which acts as a false barrier to its landing, so its kinetics means little for bulky precursors.", "network": "The steps were listed by rule: the loss of each ligand, the scissions of small fragments, chosen transfers of H and of ligands, and the ways to volatile products. A step outside that list may be faster. A metal complex or silane that any of our cycles doses is taken only in the pose in which it lands, even where a step makes it on the face. Some have a form that is lower by 0.2 to about 2 eV, so such a step can be far too slow. A larger ligand breaks down only by the one or two routes that a rough search with the learned potential PET-MAD found easiest, and takes H in one order. That choice matters: for one Ru precursor, adding other cycles' carbon fragments cut the growth 7 to 600 times, and the precursor's own deposition thousands of times.", "rates": "Harmonic transition-state theory, on the adsorbates' own modes less a saddle's lowest, with those under 50 cm⁻¹ raised to that, and ideal gases with their full entropy. There's no tunnelling, and equivalent paths count once. Diffusion and a molecule's landing in its adsorbed state are assumed to have no barrier. An atom joins or leaves a solid, with no barrier, as a bare adatom. On a flat face a lone one usually lies well above the solid, so the last ligand may leave more easily at a real step or island. A metal atom can also do so with one of the face's O, as at a kink, and in a further run with one halogen. Either can give etching, which may or may not be real. Where DFT's layers of a compound film's own elements, or of Al or Zn, gather into islands, atoms also pass straight between those and the solids, which can speed etching as well as growth, though a step's values are a lone adatom's. Other atoms first have to leave theirs.", "simulation": "Our own mean-field rate equations, with 15 sites a nm² and nothing fitted to measurements, ran from the clean face for up to 100 cycles. Residues can go on building up for thousands, so even a growth that isn't marked as still changing may later fall, or stop. By-products never return, one with a metal, Si or B but no C or H leaves no faster than its vapour pressure in that functional allows (where it isn't also a reactant, and the calculated solids and 100 Pa of O2 can make it up; RPBE's is often many powers of ten above the others', and can give false etching), and the face keeps its structure. In a cycle, residues stay on top and block the face, and a solid that their chemical potentials favour is only noted. The precursor was also run by itself, on the steps that all its cycles on this face share, and once more with its metal's carbides, nitrides, oxides and phosphides free to grow and one atomic layer of the film within reach. Any carbon of its own can also become graphite, with no barrier, in a third such run, and in no other. In those three its own O, and its N except on a nitride, are crowded as its other fragments are. No other solid has a surface of its own, so the model can miss the growth of an oxide that ends a real window. The cycles ended sooner only where they repeated exactly, or were very slow to integrate. Any others are marked as still changing if their deposit varied by over 5% plus 0.005 atoms a nm² in the last 30, unless they swing. A swing's mean can depend on the time steps. The metal and each calculated compound of the film's two elements can grow, with no barrier to nucleation or to mixing, though a bare metal atom reaches a compound only through its pure solid, and one atomic layer of the earlier film can react in each cycle, or in the whole of a reactant's run by itself. Many windows rest on that depth. Si or B that nothing takes up stays adsorbed, so its dose limits itself by assumption. Bare foreign adatoms that are under 1e-20 a site name no solid, unless the face also holds islands of them, or bare carbon chains.", "crowding": "A fragment's binding weakens as in DFT's layers of it, or of one with the same two or more atoms other than H, and steeply beyond the densest, which a small cell can make too sharp for a large ligand. Any other, and NH3, is raised by the layer's spreading pressure times its van der Waals footprint, and if it's volatile by at most its binding. Any attraction in DFT's layers is left out, unless single atoms gather into islands. A gas with a calculated vapour pressure counts as volatile above 1e-4 Pa, a sharp switch that can itself start or stop the growth. Only this cycle's own layers lend their curves, so another cycle on this face may crowd the same fragment differently. A molecule that may lie on top of the layer takes almost no room, so one that evaporates slowly can pile up past a layer. A metal complex's saddle is raised as its reactants are, and any other by the mean of its two sides. There are no hydrogen bonds between unlike species, so NH3 and H2O are hindered too much. In 5678 of our rev-vdW-DF2 calculations of a fragment or a saddle in a layer of another, made after this rule was chosen, the mean rise was 0.52 eV, and 0.80 eV by this rule, whose mean error was 0.50 eV (77% of the rises' mean size). 40% of those layers were of O, CO, Cl or F, and 75% on pure metals. A full layer can jam, since a step's products need their whole size in it, which can give a false lack of growth. Growth can be very sensitive to those sizes: making one residue 7% smaller cut one cycle's a hundredfold, and giving fragments that differ only in H their own sizes, in place of one, moved some onsets by over 200 K, in several functionals alike. The model also assumes that H crowds only H, that bare metal atoms crowd only each other, that a co-reactant's own O, N, halogen, Si, B, Al or Zn species crowd only each other (but for O beside a halide or oxide precursor), and that all the rest crowd each other. In DFT's layers those groups do crowd each other. The assumption stands in for a real layer's defects and for reactions on top of it, so the groups' amounts can add up to more than a real face holds. One further run has a single group. Where a layer was calculated in two cells, and its lone fragment binds more strongly in the wider one than in the narrower, that gain is left out, as is any smaller repulsion."}, "checks_against_measurements": ["This model missed our pass mark against published processes (70% of each outcome right, and temperatures within 50 K, better than guessing their median and 75% in order). So did an earlier version, whose cases guided its changes. It ran at its own doses, on flat faces, and is fitted to no case, but wasn't built blind to any. Growth counted, self-limited or not, at any temperature that the paper tried, unless one foreign solid stayed favoured. The figures are rev-vdW-DF2's. Its new cases are too few for a pass. Of 6 processes that grew the metal, it grew it in 3, but all of those are just old cases with one more dose. In 6 that grew an oxide or a nitride, it grew no metal, but nothing else either. For 7 precursors, its temperatures of decomposition were a mean 219 K from the published ones (42% of the absolute temperature; +162 K with its sign), or 120 K (23%; +40 K) if their carbon can become graphite, against 85 K for guessing their median. Many of the published ones are only upper bounds, and one is disputed. On the old cases, which are no test of the changes, it grew the metal in 19 of the 24 that did (RPBE in 4, and rev-vdW-DF2 in 2 if every adsorbate crowds every other), and wrongly in 3 of the 11 that didn't. It was off by 78 K (16%; +58 K) in 18 lowest reported temperatures of growth, against 47 K for guessing, and by 267 K (50%; +255 K) in 8 of decomposition, or 126 K (24%; +37 K) with graphite, against 86 K. Temperatures outside 50 to 650 °C count as those ends, and without graphite 9 of the 15 precursors didn't decompose below 650 °C. Most of the processes that grew the metal burn the ligands of Ru, Rh or Ir, and none confirms the model's growth from a chloride, or of a silicide or an aluminide.", "Against the tabulated enthalpies of 26 whole reactions of 12 precursors (halides, carbonyls and RuO₄), for each molecule of precursor, the mean absolute error was 1.57 eV (47% of the mean size) in rev-vdW-DF2, 1.59 (47%) in r²SCAN+rVV10, 1.94 (57%) in optB88-vdW and 1.76 (52%) in RPBE. Every one was too far uphill in every method, so the methods' spread doesn't show this error. VASP repeated three of them in all but RPBE, and was a further 0.05 to 0.36 eV uphill (2% to 13% of the error). In rev-vdW-DF2, 93 differences between them of over 0.3 eV (5.1 on average) were 15% off, and 95% had the right sign. So rev-vdW-DF2 missed our pass mark (0.5 eV and 15%). For 3 that burn two precursors' ligands, the mean absolute error was 5.53 eV (8.9% of the mean size) in rev-vdW-DF2, 4.46 (7.1%) in r²SCAN+rVV10, 5.67 (9.1%) in optB88-vdW and 4.88 (7.8%) in RPBE. So rev-vdW-DF2 missed our pass mark (the same).", "Against 15 barriers of small molecules on Ru, Rh, Ir and NiAl, derived from measurements (three are those of functionals that match molecular beams, one of them RPBE), the mean absolute error was 0.41 eV (46% of the mean size) in rev-vdW-DF2, 0.50 (55%) in r²SCAN+rVV10, 0.35 (39%) in optB88-vdW and 0.16 (18%) in RPBE. On average rev-vdW-DF2 put the 7 from the gas 0.56 eV (77%) too low, the 5 splittings on the surface 0.29 eV (31%) too low and the 3 recombinations 0.28 eV (22%) too high. In rev-vdW-DF2, 29 differences between them of over 0.2 eV (0.87 on average) were 58% off, and 86% had the right sign. So rev-vdW-DF2 missed our pass mark (0.2 eV and 25%, with differences under 50% off and 85% right in sign). RPBE met it. Trends between faces are barely tested. No measured case had a halogen, a precursor or a large ligand, or was on Mo or a silicide.", "Against 9 binding energies of H, O and small molecules on Ru, Rh and Ir, derived from measurements, the mean absolute error was 0.33 eV (29% of the mean size) in rev-vdW-DF2, 0.49 (43%) in r²SCAN+rVV10, 0.33 (29%) in optB88-vdW and 0.29 (25%) in RPBE. In rev-vdW-DF2, all of them were too strong. RPBE's error is mostly that of NH₃ and two alkanes, which it binds too weakly or not at all. In rev-vdW-DF2, 7 differences between them of over 0.2 eV (0.61 on average) were 25% off, and 100% had the right sign. So rev-vdW-DF2 missed our pass mark (0.2 eV and 25%, with differences under 50% off and 85% right in sign). Trends between faces are barely tested. No measured case had a halogen, a precursor or a large ligand, or was on Mo or a compound."], "this_network": {"fragments": 102, "steps": {"with a saddle": 152, "with no saddle on their lowest proposed path": 1, "with an estimated top": 1, "dropped, since a fragment of theirs falls apart by itself": 1}, "layers": 19}, "how_steps_are_given": "Each functional's list is the reaction energy and the barrier (electronic, in eV), and log10 of the rate constant per second at 200, 300 and 400 °C. All are for the bare face, and count from reactants that lie apart, so crowding changes them. A rate is the constant times each reactant's coverage, and a landing's is for one site at its dose's pressure. The bonds and the prefactor are rev-vdW-DF2's, and the prefactor goes with the electronic barrier at 300 °C. The lists of fastest steps rank only scissions, chosen transfers and desorption, and not additions or most other reverse steps, which may be faster.", "cycle": {"simulation": "rev-vdW-DF2's at 275 °C", "outcome": "self-limited growth, off the film's composition, with solid Si3N4 favoured; the precursor by itself deposits more if its residues can form MoN", "its last cycle's balance for each Mo atom, to two figures, without traces but with side reactions, which an endless supply of gas can make huge": "Mo((CH3)3CN)2(N(CH3)2)2(g) + 0.72 SiCl4(g) → 0.18 Mo5Si3(s) + 0.079 MoSi2(s) + 2 CH3C(CH2)CH3(g) + 1.1 CH3NCH2(g) + 1.7 HCN(g) + 1.9 H2(g) + 0.59 N2(g) + 2.9 HCl(g)", "route": "One closed route along that cycle's net flows, for one unit of Mo5Si3. Others run beside it, so its net reaction needn't be the balance. On balance this route takes up no H2.", "net": {"reaction": "5 Mo((CH3)3CN)2(N(CH3)2)2(g) + 3 SiCl4(g) → Mo5Si3(s) + 10 CH3C(CH2)CH3(g) + 10 CH3NCH2(g) + 4 H2(g) + 5 N2(g) + 12 HCl(g)", "electronic energy, and free energy at 200, 300 and 400 °C with each gas at 1 bar, in eV": {"rev-vdW-DF2": [25.65, -1.7, -6.62, -11.54], "r²SCAN+rVV10": [28.0, 0.65, -4.27, -9.19], "optB88-vdW": [27.06, -0.29, -5.21, -10.13], "RPBE": [18.23, -9.12, -14.03, -18.96]}, "agreement": "The functionals agree on the sign at 300 °C, where they differ by up to 9.76 eV, or 130% of its mean size.", "by_other_methods": {"about": "Enthalpy at 298 K, partly from measurement. The gases and the solid's free atoms are in each method, in Gaussians, with rev-vdW-DF2's vibrations. The atoms condense by their elements' measured enthalpies of sublimation (CRC Handbook, 2000), and a compound forms from its elements in rev-vdW-DF2. It has no spin–orbit coupling, whose lowering of a heavy atom would put deposition further downhill. No rate or simulation uses it. Against the tabulated enthalpies of 12 reductions of gaseous halides and oxides by H₂, the mean absolute error was 0.46 eV (20% of the mean size) in ωB97M-V, 0.55 (23%) in ωB97M(2) and 0.35 (15%) in CCSD(T). So ωB97M-V missed our pass mark (0.5 eV and 15%). On the 26 reactions by which the slabs' methods were checked, the mean absolute error was 0.72 eV (21% of the mean size) in ωB97M-V, 0.85 (25%) in ωB97M(2) and 0.32 (9.4%) in CCSD(T). On the 3 that burn ligands, the mean absolute error was 1.68 eV (2.7% of the mean size) in ωB97M-V, 1.68 (2.7%) in ωB97M(2) and 0.32 (2.1%) in CCSD(T) (on the 1 that gave a value). No scored case had Rh or Ir.", "enthalpy_at_25_°C_eV": {"ωB97M-V": 14.43, "ωB97M(2)": 18.78}}}, "doses": [{"dose": "Mo((CH3)3CN)2(N(CH3)2)2", "sum": "15/7 MoSi2(s) + 5 Mo((CH3)3CN)2(N(CH3)2)2(g) → 10/7 Mo5Si3(s) + 10 CH3C(CH2)CH3(g) + 10 CH3NCH2(g) + 10 H2(g) + 5 N2(g)", "steps": [{"step": "Mo((CH3)3CN)2(N(CH3)2)2(g) → Mo((CH3)3CN)2(N(CH3)2)2*", "times": "5", "rev-vdW-DF2": [-3.22, 0.0, 3.7, 3.6, 3.6], "r²SCAN+rVV10": [-3.54, 0.0, 3.7, 3.6, 3.6], "optB88-vdW": [-3.31, 0.0, 3.7, 3.6, 3.6], "RPBE": [0.46, 0.46, -12.9, -11.8, -11.1]}, {"step": "Mo((CH3)3CN)2(N(CH3)2)2* → Mo((CH3)3CN)2(N(CH3)2)* + N(CH3)2*", "times": "5", "rev-vdW-DF2": [-0.65, 4.1, 5.8, 6.9], "r²SCAN+rVV10": [-0.68, 1.03, 2.2, 4.1, 5.5], "optB88-vdW": [-0.58, 0.79, 4.8, 6.3, 7.3], "RPBE": [-1.28, 0.41, 8.8, 9.6, 10.1], "log10_prefactor": 13.2}, {"step": "Mo((CH3)3CN)2(N(CH3)2)* → Mo((CH3)3CN)2* + N(CH3)2*", "times": "5", "rev-vdW-DF2": [-0.57, 0.49, 7.8, 8.6, 9.2], "r²SCAN+rVV10": [-0.5, 0.5, 7.6, 8.5, 9.1], "optB88-vdW": [-0.53, 0.55, 7.1, 8.1, 8.8], "RPBE": [-0.55, 0.84, 4.0, 5.5, 6.6], "log10_prefactor": 12.9}, {"step": "Mo((CH3)3CN)2* → Mo(CH3C(CH2)(CH3)N)((CH3)3CN)* + H*", "times": "5", "rev-vdW-DF2": [0.49, 0.99, 3.2, 4.8, 6.0], "r²SCAN+rVV10": [0.48, 1.06, 2.5, 4.2, 5.5], "optB88-vdW": [0.67, 1.11, 2.0, 3.8, 5.1], "RPBE": [0.77, 1.13, 1.8, 3.6, 4.9], "log10_prefactor": 13.6}, {"step": "Mo(CH3C(CH2)(CH3)N)((CH3)3CN)* → Mo((CH3)3CN)* + CH3C(CH2)(CH3)N*", "times": "5", "rev-vdW-DF2": [0.03, 0.96, 3.1, 4.9, 6.2], "r²SCAN+rVV10": [0.0, 1.02, 2.4, 4.3, 5.7], "optB88-vdW": [0.05, 0.92, 3.5, 5.3, 6.5], "RPBE": [0.24, 0.92, 3.5, 5.3, 6.5], "log10_prefactor": 13.3}, {"step": "Mo((CH3)3CN)* → Mo(CH3C(CH2)(CH3)N)* + H*", "times": "5", "rev-vdW-DF2": [0.54, 0.83, 5.3, 6.7, 7.6], "r²SCAN+rVV10": [0.55, 0.92, 4.4, 5.9, 6.9], "optB88-vdW": [0.66, 0.88, 4.8, 6.2, 7.2], "RPBE": [0.84, 4.2, 5.6, 6.6], "log10_prefactor": 13.9}, {"step": "Mo(CH3C(CH2)(CH3)N)* → Mo* + CH3C(CH2)(CH3)N*", "times": "5", "rev-vdW-DF2": [0.16, 0.8, 4.2, 5.8, 6.9], "r²SCAN+rVV10": [0.3, 0.94, 2.7, 4.5, 5.8], "optB88-vdW": [0.12, 0.72, 5.0, 6.4, 7.4], "RPBE": [0.05, 0.74, 4.9, 6.3, 7.3], "log10_prefactor": 12.8}, {"step": "CH3C(CH2)(CH3)N* → CH3C(CH2)CH3* + N*", "times": "10", "rev-vdW-DF2": [1.01, 1.09, 2.9, 4.9, 6.3], "r²SCAN+rVV10": [1.1, 1.17, 2.0, 4.2, 5.7], "optB88-vdW": [0.9, 1.02, 3.6, 5.5, 6.8], "RPBE": [0.75, 0.87, 5.3, 6.9, 8.0], "log10_prefactor": 14.5}, {"step": "CH3C(CH2)CH3* → CH3C(CH2)CH3(g)", "times": "10", "rev-vdW-DF2": [0.59, 0.59, 10.5, 11.4, 12.1], "r²SCAN+rVV10": [0.65, 0.65, 9.9, 10.9, 11.6], "optB88-vdW": [0.66, 0.66, 9.9, 10.9, 11.6], "RPBE": [-0.22, 0.0, 13.0, 13.1, 13.1], "log10_prefactor": 16.7}, {"step": "N(CH3)2* → CH3NCH2* + H*", "times": "10", "rev-vdW-DF2": [0.37, 0.94, 4.1, 5.6, 6.6], "r²SCAN+rVV10": [0.41, 1.01, 3.3, 5.0, 6.1], "optB88-vdW": [0.44, 1.02, 3.2, 4.9, 6.1], "RPBE": [0.55, 1.06, 2.8, 4.6, 5.8], "log10_prefactor": 13.9}, {"step": "CH3NCH2* → CH3NCH2(g)", "times": "10", "rev-vdW-DF2": [1.68, 1.68, 1.1, 4.0, 6.1], "r²SCAN+rVV10": [1.74, 1.74, 0.4, 3.5, 5.6], "optB88-vdW": [1.66, 1.66, 1.2, 4.1, 6.2], "RPBE": [0.68, 0.68, 11.7, 12.8, 13.1], "log10_prefactor": 18.8}, {"step": "5/7 MoSi2(s) → 1/7 Mo5Si3(s) + Si*", "times": "3", "reaction_energy_eV": {"rev-vdW-DF2": 0.2, "r²SCAN+rVV10": 0.25, "optB88-vdW": 0.17, "RPBE": 0.26}}, {"step": "2 H* → H2*", "times": "10", "rev-vdW-DF2": [-0.2, 0.04, 13.0, 13.1, 13.1], "r²SCAN+rVV10": [-0.16, 0.1, 13.0, 13.1, 13.1], "optB88-vdW": [-0.27, 0.0, 13.0, 13.1, 13.1], "RPBE": [-0.3, 0.0, 13.0, 13.1, 13.1], "log10_prefactor": 13.4}, {"step": "H2* → H2(g)", "times": "10", "rev-vdW-DF2": [0.38, 0.38, 11.6, 12.2, 12.5], "r²SCAN+rVV10": [0.45, 0.45, 10.9, 11.5, 12.0], "optB88-vdW": [0.32, 0.32, 12.2, 12.6, 12.9], "RPBE": [0.16, 0.16, 13.0, 13.1, 13.1], "log10_prefactor": 15.5}, {"step": "2 N* → N2*", "times": "5", "rev-vdW-DF2": [0.1, 1.23, -0.1, 2.2, 3.8], "r²SCAN+rVV10": [0.01, 1.28, -0.7, 1.7, 3.4], "optB88-vdW": [0.12, 1.29, -0.7, 1.7, 3.4], "RPBE": [-0.29, 1.35, -1.4, 1.1, 2.9], "log10_prefactor": 13.0}, {"step": "N2* → N2(g)", "times": "5", "rev-vdW-DF2": [0.64, 0.64, 9.3, 10.3, 11.0], "r²SCAN+rVV10": [0.63, 0.63, 9.4, 10.4, 11.1], "optB88-vdW": [0.64, 0.64, 9.3, 10.3, 11.0], "RPBE": [0.2, 0.2, 13.0, 13.1, 13.1], "log10_prefactor": 15.9}, {"step": "Mo* → Mo(s)", "times": "5", "reaction_energy_eV": {"rev-vdW-DF2": -1.19, "r²SCAN+rVV10": -1.27, "optB88-vdW": -1.19, "RPBE": -1.09}}, {"step": "5/3 Mo(s) + Si* → 1/3 Mo5Si3(s)", "times": "3", "reaction_energy_eV": {"rev-vdW-DF2": -0.64, "r²SCAN+rVV10": -0.76, "optB88-vdW": -0.61, "RPBE": -0.73}}]}, {"dose": "SiCl4", "sum": "3/7 Mo5Si3(s) + 3 SiCl4(g) → 15/7 MoSi2(s) + 12 Cl*", "steps": [{"step": "SiCl4(g) → SiCl4*", "times": "3", "rev-vdW-DF2": [-0.43, 0.0, 4.8, 4.8, 4.7], "r²SCAN+rVV10": [-0.47, 0.0, 4.8, 4.8, 4.7], "optB88-vdW": [-0.54, 0.0, 4.8, 4.8, 4.7], "RPBE": [0.3, 0.3, -1.7, -0.9, -0.3]}, {"step": "SiCl4* → SiCl3* + Cl*", "times": "3", "note": "Its top is the highest of several saddles.", "rev-vdW-DF2": [-1.21, 0.26, 9.4, 9.9, 10.2], "r²SCAN+rVV10": [-1.04, 0.35, 8.4, 9.1, 9.5], "optB88-vdW": [-1.14, 0.33, 8.7, 9.3, 9.7], "RPBE": [-0.78, 0.62, 5.5, 6.7, 7.5], "log10_prefactor": 12.2}, {"step": "SiCl3* → SiCl2* + Cl*", "times": "3", "rev-vdW-DF2": [0.09, 0.33, 9.5, 10.1, 10.6], "r²SCAN+rVV10": [0.09, 0.42, 8.7, 9.4, 10.0], "optB88-vdW": [0.14, 0.35, 9.3, 10.0, 10.4], "RPBE": [0.15, 0.45, 8.3, 9.2, 9.7], "log10_prefactor": 13.1}, {"step": "SiCl2* → SiCl* + Cl*", "times": "3", "rev-vdW-DF2": [0.01, 0.42, 8.3, 9.1, 9.6], "r²SCAN+rVV10": [-0.02, 0.46, 7.8, 8.7, 9.3], "optB88-vdW": [0.05, 0.44, 8.1, 8.9, 9.5], "RPBE": [-0.03, 0.31, 9.5, 10.0, 10.4], "log10_prefactor": 12.7}, {"step": "SiCl* → Cl* + Si*", "times": "3", "rev-vdW-DF2": [-0.14, 0.24, 10.0, 10.4, 10.7], "r²SCAN+rVV10": [-0.07, 0.36, 8.7, 9.3, 9.8], "optB88-vdW": [-0.07, 0.27, 9.6, 10.1, 10.5], "RPBE": [0.12, 0.39, 8.4, 9.1, 9.6], "log10_prefactor": 12.5}, {"step": "1/7 Mo5Si3(s) + Si* → 5/7 MoSi2(s)", "times": "3", "reaction_energy_eV": {"rev-vdW-DF2": -0.2, "r²SCAN+rVV10": -0.25, "optB88-vdW": -0.17, "RPBE": -0.26}}]}, {"dose": "H2", "sum": "6 H2(g) + 12 Cl* → 12 HCl(g)", "steps": [{"step": "H2(g) → H2*", "times": "6", "rev-vdW-DF2": [-0.38, 0.0, 5.8, 5.7, 5.7], "r²SCAN+rVV10": [-0.45, 0.0, 5.8, 5.7, 5.7], "optB88-vdW": [-0.32, 0.0, 5.8, 5.7, 5.7], "RPBE": [-0.16, 0.0, 4.8, 4.7, 4.7]}, {"step": "H2* → 2 H*", "times": "6", "rev-vdW-DF2": [0.2, 0.24, 10.7, 11.1, 11.3], "r²SCAN+rVV10": [0.16, 0.26, 11.1, 11.4, 11.6], "optB88-vdW": [0.27, 0.27, 9.9, 10.4, 10.7], "RPBE": [0.3, 0.3, 9.7, 10.2, 10.6], "log10_prefactor": 13.2}, {"step": "Cl* + H* → HCl*", "times": "12", "rev-vdW-DF2": [0.87, 0.92, 4.7, 6.5, 7.7], "r²SCAN+rVV10": [0.9, 0.96, 4.3, 6.1, 7.4], "optB88-vdW": [0.83, 0.88, 5.1, 6.8, 8.0], "RPBE": [0.72, 0.74, 6.5, 8.0, 9.1], "log10_prefactor": 14.6}, {"step": "HCl* → HCl(g)", "times": "12", "rev-vdW-DF2": [0.29, 0.29, 11.6, 12.0, 12.2], "r²SCAN+rVV10": [0.32, 0.32, 11.2, 11.7, 12.0], "optB88-vdW": [0.3, 0.3, 11.5, 11.9, 12.2], "RPBE": [-0.12, 0.0, 13.0, 13.1, 13.1], "log10_prefactor": 14.5}]}]}, "competing_reactions": {"fastest_steps_of_each_reactant_and_ligand": {"Mo((CH3)3CN)2(N(CH3)2)2*": [{"step": "Mo((CH3)3CN)2(N(CH3)2)2* → Mo((CH3)3CN)2(CH3NCH2)(N(CH3)2)* + H*", "rev-vdW-DF2": [0.41, 0.92, 4.3, 5.9, 6.9], "r²SCAN+rVV10": [0.53, 1.04, 3.0, 4.7, 6.0], "optB88-vdW": [0.48, 0.99, 3.5, 5.2, 6.4], "RPBE": [0.16, 0.63, 7.3, 8.3, 9.1], "log10_prefactor": 13.9}, {"step": "Mo((CH3)3CN)2(N(CH3)2)2* → Mo((CH3)3CN)2(N(CH3)2)* + N(CH3)2*", "values": "as above"}, {"step": "Mo((CH3)3CN)2(N(CH3)2)2* + H* → Mo((CH3)3CN)2(N(CH3)2)* + HN(CH3)2*", "rev-vdW-DF2": [-0.86, 1.26, 1.4, 3.7, 5.3], "r²SCAN+rVV10": [-0.92, 1.41, -0.2, 2.4, 4.2], "optB88-vdW": [-0.86, 1.3, 1.0, 3.3, 5.0], "RPBE": [-1.69, 0.8, 6.3, 7.7, 8.8], "log10_prefactor": 14.8}, {"step": "Mo((CH3)3CN)2(N(CH3)2)2* → Mo((CH3)3CN)2(N(CH3)2)2(g)", "rev-vdW-DF2": [3.22, 3.22, -9.7, -3.8, 0.3], "r²SCAN+rVV10": [3.54, 3.54, -13.0, -6.6, -2.1], "optB88-vdW": [3.31, 3.31, -10.6, -4.6, -0.4], "RPBE": [-0.46, 0.0, 13.0, 13.1, 13.1], "log10_prefactor": 24.5}], "SiCl4*": [{"step": "SiCl4* → SiCl4(g)", "rev-vdW-DF2": [0.43, 0.43, 11.7, 12.3, 12.7], "r²SCAN+rVV10": [0.47, 0.47, 11.3, 11.9, 12.4], "optB88-vdW": [0.54, 0.54, 10.6, 11.3, 11.9], "RPBE": [-0.3, 0.0, 13.0, 13.1, 13.1], "log10_prefactor": 16.1}, {"step": "SiCl4* → SiCl3* + Cl*", "values": "as above"}], "H2*": [{"step": "H2* → H2(g)", "values": "as above"}, {"step": "H2* → 2 H*", "values": "as above"}], "(CH3)3CN*": [{"step": "(CH3)3CN* → CH3C(CH2)(CH3)N* + H*", "rev-vdW-DF2": [0.27, 1.34, -0.4, 1.8, 3.4], "r²SCAN+rVV10": [0.25, 1.39, -1.0, 1.4, 3.0], "optB88-vdW": [0.37, 1.42, -1.3, 1.1, 2.8], "RPBE": [0.46, 1.47, -1.8, 0.7, 2.4], "log10_prefactor": 13.6}], "N(CH3)2*": [{"step": "N(CH3)2* → CH3NCH2* + H*", "values": "as above"}]}, "the_precursor_alone": {"about": "One dose and purge of the precursor on the clean face at 400 °C, in rev-vdW-DF2's simulation.", "gases_given_off_less_taken_up_per_nm2": {"H2(g)": 290, "CH3C(CH2)CH3(g)": 190, "HCN(g)": 140, "CH3NCH2(g)": 120, "Mo((CH3)3CN)2(N(CH3)2)2(g)": -94, "N2(g)": 59, "CH3CCH(g)": 0.0078}, "left_on_each_nm2": {"C2*": 1.5, "N*": 0.71, "C*": 0.075}, "one_of_its_routes": "Mo((CH3)3CN)2(N(CH3)2)2(g) → Mo(s) + 2 CH3C(CH2)CH3(g) + 2 CH3NCH2(g) + 2 H2(g) + N2(g)", "steps": [{"step": "Mo((CH3)3CN)2(N(CH3)2)2(g) → Mo((CH3)3CN)2(N(CH3)2)2*", "values": "as above"}, {"step": "Mo((CH3)3CN)2(N(CH3)2)2* → Mo((CH3)3CN)2(CH3NCH2)(N(CH3)2)* + H*", "values": "as above"}, {"step": "Mo((CH3)3CN)2(CH3NCH2)(N(CH3)2)* → Mo((CH3)3CN)2(N(CH3)2)* + CH3NCH2*", "rev-vdW-DF2": [-0.69, 0.36, 9.4, 10.1, 10.5], "r²SCAN+rVV10": [-0.8, 0.38, 9.2, 9.9, 10.4], "optB88-vdW": [-0.61, 0.37, 9.4, 10.0, 10.5], "RPBE": [-0.89, 0.3, 10.1, 10.7, 11.0], "log10_prefactor": 13.3}, {"step": "Mo((CH3)3CN)2(N(CH3)2)* → Mo((CH3)3CN)2* + N(CH3)2*", "values": "as above"}, {"step": "Mo((CH3)3CN)2* → Mo(CH3C(CH2)(CH3)N)((CH3)3CN)* + H*", "values": "as above"}, {"step": "Mo(CH3C(CH2)(CH3)N)((CH3)3CN)* → Mo((CH3)3CN)* + CH3C(CH2)(CH3)N*", "values": "as above"}, {"step": "Mo((CH3)3CN)* → Mo(CH3C(CH2)(CH3)N)* + H*", "values": "as above"}, {"step": "Mo(CH3C(CH2)(CH3)N)* → Mo* + CH3C(CH2)(CH3)N*", "values": "as above"}, {"step": "CH3C(CH2)(CH3)N* → CH3C(CH2)CH3* + N*", "times": "2", "values": "as above"}, {"step": "CH3C(CH2)CH3* → CH3C(CH2)CH3(g)", "times": "2", "values": "as above"}, {"step": "N(CH3)2* → CH3NCH2* + H*", "values": "as above"}, {"step": "CH3NCH2* → CH3NCH2(g)", "times": "2", "values": "as above"}, {"step": "2 H* → H2*", "times": "2", "values": "as above"}, {"step": "H2* → H2(g)", "times": "2", "values": "as above"}, {"step": "2 N* → N2*", "values": "as above"}, {"step": "N2* → N2(g)", "values": "as above"}, {"step": "Mo* → Mo(s)", "values": "as above"}]}, "by_thermodynamics": {"about": "Each reactant's most favourable overall reaction by itself or with the film, whatever its rate, among the calculated solids and this network's gases, by rev-vdW-DF2's free energy at 300 °C.", "Mo((CH3)3CN)2(N(CH3)2)2": {"reaction": "27/2 Mo3Si(s) + Mo((CH3)3CN)2(N(CH3)2)2(g) → 7/2 Mo5Si3(s) + Si3N4(s) + 12 Mo2C(s) + 15 H2(g)", "electronic energy, and free energy at 200, 300 and 400 °C with each gas at 1 bar, in eV": {"rev-vdW-DF2": [-3.85, -14.81, -16.38, -17.98], "r²SCAN+rVV10": [-1.85, -12.81, -14.37, -15.98], "optB88-vdW": [-4.35, -15.3, -16.87, -18.48], "RPBE": [0.75, -10.21, -11.78, -13.39]}, "agreement": "The functionals agree on the sign at 300 °C, where they differ by up to 5.09 eV, or 34% of its mean size."}, "SiCl4": "none", "H2": "none"}, "decomposition_in_the_gas": {"method": "Single points in Gaussian bases in our DFT code, on PBE0-D3(BJ) structures, for the single steps that a search with the learned potential OrbMol-v2 found likeliest. Saddles have transition-state theory's rates, and bonds that break without one a ceiling, from rejoining at every collision. The rates are for 10 Pa of the vapour in 100 Pa of N2, and are forward ones alone, so less is lost where the products rejoin. Surfaces, chains and routes of several steps aren't counted, and can be far faster. Against 5 measured rates of silanes' and aluminium alkyls' eliminations at high pressure, the rates were off by a mean factor of 18.1 in ωB97M-V, 19.8 in PBE0-D3(BJ) and 86.0 in r²SCAN-D4. As free-energy barriers, in ωB97M-V, 8 differences between them of over 0.2 eV (0.68 on average) were 29% off, and 100% had the right sign. So ωB97M-V missed our pass mark (tenfold, with differences under 50% off and 85% right in sign). No transition metal's rate was checked, nor the slowing at low pressure. These rates aren't in the simulation.", "Mo((CH3)3CN)2(N(CH3)2)2": {"fastest_at_400_°C": "Mo((CH3)3CN)2(N(CH3)2)2 → Mo(CH3C(CH3)N)((CH3)3CN)(N(CH3)2)2 + CH3", "log10 of a ceiling on the calculated channels' forward rate per second at 200, 300 and 400 °C": {"ωB97M-V": [-6.4, -2.9, 0.1], "PBE0-D3(BJ)": [-5.2, -2.0, 0.5], "r²SCAN-D4": [-5.2, -1.6, 1.5], "ωB97M(2)": [-6.3, -3.0, -0.6]}}, "SiCl4": {"fastest_at_400_°C": "SiCl4 → SiCl3 + Cl", "log10 of a ceiling on the calculated channels' forward rate per second at 200, 300 and 400 °C": {"ωB97M-V": [-33.7, -25.2, -19.3], "PBE0-D3(BJ)": [-31.8, -23.6, -18.0], "r²SCAN-D4": [-31.6, -23.5, -17.9], "ωB97M(2)": [-33.3, -24.9, -19.1], "CCSD(T)": [-32.7, -24.4, -18.6]}}, "H2": {"fastest_at_400_°C": "H2 → 2 H", "log10 of a ceiling on the calculated channels' forward rate per second at 200, 300 and 400 °C": {"ωB97M-V": [-39.8, -31.6, -25.8], "PBE0-D3(BJ)": [-38.0, -30.1, -24.5], "r²SCAN-D4": [-39.4, -31.3, -25.6], "ωB97M(2)": [-39.8, -31.6, -25.8], "CCSD(T)": [-40.2, -31.9, -26.1]}}}}, "simulated_growth": {"about": "Simulated every 25 °C. Growth is the metal's atoms a nm² in the last cycle, and counts from 0.15. It's unlimited, as in chemical vapour deposition, if it's over 30 or if a dose of the precursor by itself still deposits over a quarter as much after 200 to 1,900 s of it, on the shared steps, which lack any traps or routes that this cycle's add. That deposit may then still be changing, by tenfold or more. What one reactant deposits otherwise is named at about that share, and etching is a net loss of the metal. Such rates assume an endless supply of gas. Self-limited growth needn't be saturated, since the cycle may clear the residues that stop a reactant by itself. A window is where growth is self-limited, the metal's share of the deposit is within 9 at.% of the film's, the precursor doesn't go on depositing with its residues, and no foreign solid is named. One is named only if it's favoured at the end of every dose (in unlimited growth, of the precursor's), among the elements and the incomplete set of compounds, nearly all binary, that were calculated. The face also has to hold over one atom a nm² of each of its foreign elements, even if only in whole ligands, so a solid may be favoured within a window too. Of several, the one that gains most for each of its atoms is named, though another may be more stable. All four functionals put every checked deposition from a halide, a carbonyl or RuO4 too far uphill, by about half of its enthalpy's mean size, so a lack of growth, or etching, may be false even where they agree.", "doubt": "Any metal from the precursor by itself grows at this compound face's rates, though it would soon cover the face, so such growth may be false. The precursor's carbon has no sink in the model's main runs, so any that stays shuts the face, and limits the growth by assumption. A lack of deposition by the precursor alone, or a window's upper end, is therefore no sign that it's stable. In the other limit, if its carbon can also become graphite with no barrier, which may be too easy, the precursor alone first goes on depositing at 250 °C in rev-vdW-DF2. Only bare C atoms and chains become graphite, so any other fragments can jam the face, and delay that by over 100 K. Near or below the simulated amounts of N*, DFT's layers rebuild the face or react, so their saturation is unsure, and a real face may go on reacting.", "rev-vdW-DF2": {"outcomes": {"50 °C": "no growth of Mo3Si, with solid C favoured", "75 to 225 °C": "no growth of Mo3Si, with solid Si3N4 favoured", "250 °C": "self-limited growth, off the film's composition, with solid Si3N4 favoured", "275 °C": "self-limited growth, off the film's composition, with solid Si3N4 favoured; the precursor by itself deposits more if its residues can form MoN", "325 to 350 °C": "unlimited growth, with solid C favoured; the precursor by itself deposits more if its residues can form MoN", "375 to 425 °C": "unlimited growth, off the film's composition, with solid C favoured; the precursor by itself deposits more if its residues can form MoN", "450 to 650 °C": "unlimited growth, off the film's composition, with solid C favoured; the precursor by itself deposits more if its residues can form MoC"}, "°C": [100, 150, 200, 250, 300, 350, 400], "Mo in a cycle": [0, 0, 0.027, 0.52, 4.0, 10, 94], "Si in a cycle": [0, 0.0065, 0.053, 1.1, 1.8, 2.0, 2.0], "Mo from the precursor alone, with no sink for its carbon": [0.03, 0, 0, 0.087, 0.64, 5.3, 88], "the same if its residues can form solids": [0.019, 0, 0, 0.0056, 1.9, 18, 150], "Mo from the precursor alone, if its residues can form solids, and its carbon graphite, with no barrier": [0.024, 0, 0, 0.22, 4.8, 51, 450], "still_changing_in_the_last_cycle": "75 and 175 °C", "earlier_cycles_that_did_grow_where_the_last_doesn't,_if_ten_or_more": {"225 °C": 24}, "C left in broken ligands by its first dose": [3.0, 4.0, 3.4, 5.2, 6.1, 5.1, 3.0], "at_225_°C_where_the_cycles_give_no_growth": {"left_on_each_nm2": {"N*": 18, "Si*": 5.6}, "most_limiting_step": "2 N* → N2*, in the dose and purge of H2. Its barrier on the bare face is 1.23 eV. Made ten times faster both ways, it raises the growth a few cycles later from 0.11 to 0.65, the most of 29 tried that pile up no residue. Over the last 20 of 200 more cycles the mean growth is 0.66 with that haste, and 0.11 without."}}, "r²SCAN+rVV10": {"°C": [100, 150, 200, 250, 300, 350, 400], "Mo in a cycle": [0, 0, 0, 0, 0.058, 1.1, 4.2], "Si in a cycle": [0.14, 0, 0, 0.0059, 0.12, 1.3, 1.5], "Mo from the precursor alone, with no sink for its carbon": [0.026, 0, 0, 0, 0, 0.18, 1.1], "the same if its residues can form solids": [0.027, 0, 0, 0, 0, 0.33, 2.8], "Mo from the precursor alone, if its residues can form solids, and its carbon graphite, with no barrier": [0.027, 0, 0, 0, 0, 0.4, 5.1], "earlier_cycles_that_did_grow_where_the_last_doesn't,_if_ten_or_more": {"100 °C": 14}, "C left in broken ligands by its first dose": [6.0, 1.4, 1.2, 2.8, 4.7, 5.9, 6.3], "at_300_°C_where_the_cycles_give_no_growth": {"left_on_each_nm2": {"N*": 18, "Si*": 5.8}, "most_limiting_step": "2 N* → N2*, in the dose and purge of H2. Its barrier on the bare face is 1.28 eV. Made ten times faster both ways, it raises the growth a few cycles later from 0.058 to 0.38, the most of 27 tried that pile up no residue. Over the last 20 of 200 more cycles the mean growth is 0.38 with that haste, and 0.058 without."}}, "optB88-vdW": {"outcomes": {"50 to 75 °C": "no growth of Mo3Si, with solid C favoured", "100 to 250 °C": "no growth of Mo3Si, with solid Si3N4 favoured", "275 °C": "self-limited growth, off the film's composition, with solid Si3N4 favoured", "325 to 350 °C": "unlimited growth, with solid C favoured; the precursor by itself deposits more if its residues can form MoN", "375 to 400 °C": "unlimited growth, off the film's composition, with solid C favoured; the precursor by itself deposits more if its residues can form MoN", "425 to 450 °C": "unlimited growth, off the film's composition, with solid Si3N4 favoured; the precursor by itself deposits more if its residues can form MoN", "475 to 500 °C": "unlimited growth, off the film's composition, with solid MoN favoured; the precursor by itself deposits more if its residues can form MoN", "525 to 575 °C": "unlimited growth, off the film's composition, with solid C favoured; the precursor by itself deposits more if its residues can form MoN", "600 to 650 °C": "unlimited growth, off the film's composition, with solid C favoured"}, "°C": [100, 150, 200, 250, 300, 350, 400], "Mo in a cycle": [0, 0, 0, 0.05, 1.1, 6.5, 23], "Si in a cycle": [0.045, 0, 0, 0.1, 0.92, 1.9, 1.9], "Mo from the precursor alone, with no sink for its carbon": [0.022, 0, 0, 0.0095, 0.26, 2.7, 22], "the same if its residues can form solids": [0.019, 0, 0, 0, 0.51, 5.6, 41], "Mo from the precursor alone, if its residues can form solids, and its carbon graphite, with no barrier": [0.026, 0, 0, 0.021, 0.53, 8.1, 57], "earlier_cycles_that_did_grow_where_the_last_doesn't,_if_ten_or_more": {"100 °C": 11}, "C left in broken ligands by its first dose": [0.86, 2.9, 0.43, 1.2, 2.9, 3.9, 1.0], "at_250_°C_where_the_cycles_give_no_growth": {"left_on_each_nm2": {"N*": 18, "Si*": 5.5}, "most_limiting_step": "2 N* → N2*, in the dose and purge of H2. Its barrier on the bare face is 1.29 eV. Made ten times faster both ways, it raises the growth a few cycles later from 0.05 to 0.38, the most of 26 tried that pile up no residue. Over the last 20 of 200 more cycles the mean growth is 0.38 with that haste, and 0.05 without."}}, "RPBE": {"outcomes": {"50 to 650 °C": "no growth of Mo3Si"}, "°C": [100, 150, 200, 250, 300, 350, 400], "Mo in a cycle": [0, 0, 0, 0, 0, 0, 0], "Si in a cycle": [0, 0, 0, 0, 0, 0, 0], "Mo from the precursor alone, with no sink for its carbon": [0, 0, 0, 0, 0, 0, 0], "Mo from the precursor alone, if its residues can form solids, and its carbon graphite, with no barrier": [0, 0, 0, 0, 0, 0, 0], "where_the_film_loses_almost_only_Si,_which_can't_last": "600 to 650 °C", "C left in broken ligands by its first dose": [0, 0, 0, 0, 0, 0, 0], "at_400_°C_where_the_cycles_give_no_growth": {"left_on_each_nm2": {}, "most_limiting_step": "None was confirmed. Making SiCl4* → SiCl3* + Cl* ten times faster both ways raises the growth a few cycles later from 3.6e-05 to 0.00028, the most of 4 tried that pile up no residue, but that gain fades. Over the last 20 of 200 more cycles the mean growth is 1e-05 with that haste, and 2e-05 without. No other step was followed so long."}}, "rev-vdW-DF2, if every adsorbate crowds every other": {"50 °C": "no growth of Mo3Si, with solid C favoured", "75 to 225 °C": "no growth of Mo3Si, with solid Si3N4 favoured", "250 to 275 °C": "self-limited growth, off the film's composition, with solid Si3N4 favoured; the precursor by itself deposits more if its residues can form MoN", "300 to 325 °C": "unlimited growth, off the film's composition, with solid C favoured; the precursor by itself deposits more if its residues can form MoN", "350 to 375 °C": "unlimited growth, off the film's composition, with solid Si3N4 favoured; the precursor by itself deposits more if its residues can form MoN", "400 to 425 °C": "unlimited growth, off the film's composition, with solid MoN favoured; the precursor by itself deposits more if its residues can form MoN", "450 to 500 °C": "unlimited growth, off the film's composition, with solid C favoured; the precursor by itself deposits more if its residues can form MoN", "525 to 600 °C": "unlimited growth, off the film's composition, with solid C favoured; the precursor by itself deposits more if its residues can form MoC", "625 to 650 °C": "unlimited growth, off the film's composition, with solid C favoured"}, "rev-vdW-DF2, if a metal atom can join or leave the film with one halogen, as at a kink": {"50 °C": "no growth of Mo3Si, with solid C favoured", "75 to 225 °C": "no growth of Mo3Si, with solid Si3N4 favoured", "250 °C": "self-limited growth, off the film's composition, with solid Si3N4 favoured", "275 °C": "self-limited growth, off the film's composition, with solid Si3N4 favoured; the precursor by itself deposits more if its residues can form MoN", "300 °C": "self-limited growth, with solid Si3N4 favoured; the precursor by itself deposits more if its residues can form MoN", "325 to 350 °C": "unlimited growth, with solid C favoured; the precursor by itself deposits more if its residues can form MoN", "375 to 425 °C": "unlimited growth, off the film's composition, with solid C favoured; the precursor by itself deposits more if its residues can form MoN", "450 to 650 °C": "unlimited growth, off the film's composition, with solid C favoured; the precursor by itself deposits more if its residues can form MoC"}}, "one_simulated_cycle": {"about": "Cycle 75 of rev-vdW-DF2's simulation at 275 °C, on each nm². Only the largest amounts are given.", "doses": [{"dose": "Mo((CH3)3CN)2(N(CH3)2)2", "gases_given_off_less_taken_up": {"H2(g)": 8.7, "CH3C(CH2)CH3(g)": 4.5, "CH3NCH2(g)": 2.5, "Mo((CH3)3CN)2(N(CH3)2)2(g)": -2.3, "HCN(g)": 2.0, "N2(g)": 0.41}, "left_after_its_purge": {"N*": 14, "C2*": 1.1, "Si*": 0.48}, "change_in_solids": {"Mo5Si3(s)": 0.56, "MoSi2(s)": -0.56}}, {"dose": "SiCl4", "gases_given_off_less_taken_up": {"SiCl4(g)": -1.6, "N2(g)": 0.62, "SiCl2(g)": 0.022, "HCl(g)": 0.015}, "left_after_its_purge": {"N*": 13, "Cl*": 6.3, "C2*": 1.1, "SiCl3*": 0.055}, "change_in_solids": {"MoSi2(s)": 1.4, "Mo5Si3(s)": -0.28}}, {"dose": "H2", "gases_given_off_less_taken_up": {"HCl(g)": 6.5, "H2(g)": -4.4, "HCN(g)": 1.9, "N2(g)": 0.29, "C2H4(g)": 0.075, "CH4(g)": 0.022}, "left_after_its_purge": {"N*": 10, "Si*": 1.1}, "change_in_solids": {"MoSi2(s)": -0.69, "Mo5Si3(s)": 0.14}}]}, "simulated_window_up_to_400_°C": {"rev-vdW-DF2": "none", "r²SCAN+rVV10": "none", "optB88-vdW": "none", "RPBE": "none", "agreement": "No functional has one.", "rev-vdW-DF2, if every adsorbate crowds every other": "none", "rev-vdW-DF2, if a metal atom can join or leave the film with one halogen, as at a kink": "none", "self-limited growth, without the window's other conditions": {"rev-vdW-DF2": "250 to 300 °C", "r²SCAN+rVV10": "325 to 375 °C", "optB88-vdW": "275 to 300 °C", "RPBE": "none"}}}